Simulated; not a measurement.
{"formula": "Li4NiMn3(PO4)4", "space_group": "Pm", "property": "electric field gradients and quadrupole couplings", "method": {"name": "r²SCAN+U (U = 2.4 eV on Ni and 1.7 eV on Mn)", "program": "our DFT code", "known_error": "In our tests on 74 crystals, none a known magnet or with a U, 83 quadrupole couplings lay typically 10% from the measured ones, but small ones can be far off, and in four salts with nearly degenerate d orbitals Fe's Mössbauer splittings were mostly 1.6 to 3 times too large."}, "notes": ["The gradients are for atoms at rest. Vzz is the tensor's principal value of largest size. A coupling is the size of eQVzz/h, for the isotope's tabulated quadrupole moment Q (Stone, IAEA, INDC(NDS)-0833, 2021). A site's number counts its element's sites in the structure's order.", "The gradient at Ni is less sure than the known error says. In our repeats of gradients over 0.3 × 10²¹ V/m² that passed our other checks, our DFT code's and VASP's sizes differed by over a quarter at 17 of 48 sites of Ni and 12 of 44 of Ir, against 4% of all others.", "The gradients are those of the magnetic state, whose order, uneven filling of the orbitals or slight distortion can give a site a gradient or an asymmetry that the structure's symmetry forbids. Where it makes a site's atoms differ, the largest is given. An NQR line leaves out the hyperfine field of that order, which would split it.", "The remaining notes are on the crystal's structure and ground state.", "In our tests on oxides, the gap in r²SCAN with a U missed measured ones by 0.5 eV on average, and was about as often too wide as too narrow.", "r²SCAN+U can choose the wrong magnetic order, or give one to a crystal that really has none."], "structure": {"cell": {"a": 4.717, "b": 6.044, "c": 10.341, "beta": 90.01}, "sites": [["Li", "2c", 0, 0.2511, 0], ["Li", "2c", 0.4984, 0.2489, 0.5083], ["Ni", "1a", 0.0226, 0, 0.7258], ["Mn", "1a", 0.4758, 0, 0.2251], ["Mn", "1b", 0.5281, 0.5, 0.7818], ["Mn", "1b", 0.9708, 0.5, 0.2863], ["P", "1a", 0.5926, 0, 0.9055], ["P", "1a", 0.9127, 0, 0.419], ["P", "1b", 0.0865, 0.5, 0.5962], ["P", "1b", 0.4094, 0.5, 0.0944], ["O", "1a", 0.2352, 0, 0.4129], ["O", "1a", 0.2693, 0, 0.8983], ["O", "1a", 0.7076, 0, 0.045], ["O", "1a", 0.7924, 0, 0.5579], ["O", "1b", 0.2155, 0.5, 0.4591], ["O", "1b", 0.2867, 0.5, 0.9562], ["O", "1b", 0.7325, 0.5, 0.0976], ["O", "1b", 0.7636, 0.5, 0.5968], ["O", "2c", 0.2167, 0.295, 0.6663], ["O", "2c", 0.2764, 0.2969, 0.1641], ["O", "2c", 0.7331, 0.2012, 0.8364], ["O", "2c", 0.7771, 0.2017, 0.3484]], "relaxed_in": "r²SCAN+U (U = 2.4 eV on Ni and 1.7 eV on Mn)", "starting_structure": "a calculated one from the Materials Project"}, "values": {"sites": {"Li1": {"Vzz_1e21_V_per_m2": -0.074, "asymmetry": 0.23, "isotope": "7Li", "quadrupole_coupling_size_MHz": 0.072, "highest_NQR_line_MHz": 0.036}, "Li2": {"Vzz_1e21_V_per_m2": -0.059, "asymmetry": 0.6, "isotope": "7Li", "quadrupole_coupling_size_MHz": 0.057, "highest_NQR_line_MHz": 0.03}, "Ni": {"Vzz_1e21_V_per_m2": -1.63, "asymmetry": 0.0, "isotope": "61Ni", "quadrupole_coupling_size_MHz": 6.37, "highest_NQR_line_MHz": 3.19}, "Mn1": {"Vzz_1e21_V_per_m2": 3.56, "asymmetry": 0.42, "Vzz_axis": "at 62° to its shortest bond (to O)", "isotope": "55Mn", "quadrupole_coupling_size_MHz": 28.4, "highest_NQR_line_MHz": 8.26}, "Mn2": {"Vzz_1e21_V_per_m2": 3.3, "asymmetry": 0.32, "Vzz_axis": "at 59° to its shortest bond (to O)", "isotope": "55Mn", "quadrupole_coupling_size_MHz": 26.3, "highest_NQR_line_MHz": 7.74}, "Mn3": {"Vzz_1e21_V_per_m2": 3.72, "asymmetry": 0.29, "Vzz_axis": "at 61° to its shortest bond (to O)", "isotope": "55Mn", "quadrupole_coupling_size_MHz": 29.7, "highest_NQR_line_MHz": 8.76}, "P1": {"Vzz_1e21_V_per_m2": -1.64, "asymmetry": 0.56}, "P2": {"Vzz_1e21_V_per_m2": -1.64, "asymmetry": 0.63}, "P3": {"Vzz_1e21_V_per_m2": -1.66, "asymmetry": 0.23}, "P4": {"Vzz_1e21_V_per_m2": -1.59, "asymmetry": 0.41}, "O1": {"Vzz_1e21_V_per_m2": 8.41, "asymmetry": 0.29, "isotope": "17O", "quadrupole_coupling_size_MHz": 5.21, "highest_NQR_line_MHz": 1.54}, "O2": {"Vzz_1e21_V_per_m2": 8.77, "asymmetry": 0.36, "isotope": "17O", "quadrupole_coupling_size_MHz": 5.43, "highest_NQR_line_MHz": 1.59}, "O3": {"Vzz_1e21_V_per_m2": 8.58, "asymmetry": 0.26, "isotope": "17O", "quadrupole_coupling_size_MHz": 5.31, "highest_NQR_line_MHz": 1.57}, "O4": {"Vzz_1e21_V_per_m2": 8.9, "asymmetry": 0.44, "isotope": "17O", "quadrupole_coupling_size_MHz": 5.51, "highest_NQR_line_MHz": 1.6}, "O5": {"Vzz_1e21_V_per_m2": 8.47, "asymmetry": 0.32, "isotope": "17O", "quadrupole_coupling_size_MHz": 5.25, "highest_NQR_line_MHz": 1.54}, "O6": {"Vzz_1e21_V_per_m2": 8.28, "asymmetry": 0.3, "isotope": "17O", "quadrupole_coupling_size_MHz": 5.12, "highest_NQR_line_MHz": 1.51}, "O7": {"Vzz_1e21_V_per_m2": 8.27, "asymmetry": 0.33, "isotope": "17O", "quadrupole_coupling_size_MHz": 5.12, "highest_NQR_line_MHz": 1.51}, "O8": {"Vzz_1e21_V_per_m2": 8.45, "asymmetry": 0.31, "isotope": "17O", "quadrupole_coupling_size_MHz": 5.23, "highest_NQR_line_MHz": 1.54}, "O9": {"Vzz_1e21_V_per_m2": 8.75, "asymmetry": 0.44, "isotope": "17O", "quadrupole_coupling_size_MHz": 5.42, "highest_NQR_line_MHz": 1.57}, "O10": {"Vzz_1e21_V_per_m2": 8.19, "asymmetry": 0.27, "isotope": "17O", "quadrupole_coupling_size_MHz": 5.07, "highest_NQR_line_MHz": 1.5}, "O11": {"Vzz_1e21_V_per_m2": 7.78, "asymmetry": 0.58, "isotope": "17O", "quadrupole_coupling_size_MHz": 4.82, "highest_NQR_line_MHz": 1.37}, "O12": {"Vzz_1e21_V_per_m2": 8.3, "asymmetry": 0.26, "isotope": "17O", "quadrupole_coupling_size_MHz": 5.14, "highest_NQR_line_MHz": 1.52}}}, "ground_state": {"method": "r²SCAN+U", "program": "our DFT code", "energy_above_hull_meV_per_atom": 3, "magnetic_order": "ferrimagnetic"}, "notes_on_the_results": {"notes": ["By Löwdin's projections, Mn1's d orbitals hold 5.21 electrons, and dxy + dx²−y² − (dxz + dyz)/2 − dz² is +0.02, with z along the axis of Vzz; Mn2's d orbitals hold 5.21 electrons, and dxy + dx²−y² − (dxz + dyz)/2 − dz² is +0.02, with z along the axis of Vzz; Mn3's d orbitals hold 5.21 electrons, and dxy + dx²−y² − (dxz + dyz)/2 − dz² is +0.02, with z along the axis of Vzz. These counts move charge from anions to cations, so they compare only between sites with like neighbours, and to about 0.03 electron. A positive imbalance makes Vzz more positive, but uneven p orbitals, which aren't counted, often outweigh it."]}, "run_times": {"this_property": ["Our DFT code, r²SCAN+U single point with electric field gradients (28 atoms, 120 k-points, spin-polarised): 95 s on 16 vCPUs (Intel Xeon).", "Our DFT code, r²SCAN+U single point (28 atoms, 120 k-points, spin-polarised): 2.3 min on 16 vCPUs (Intel Xeon).", "Together these used 62 vCPU-minutes."]}}